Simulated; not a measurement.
{"formula": "CsB9H14", "space_group": "P-1", "property": "effective masses", "method": {"name": "r²SCAN without spin–orbit coupling or phonons, as the bare bands' conductivity masses, averaged over each edge's carriers at 300 K", "program": "The DFT code and BoltzTraP2 26.3.1"}, "notes": ["A carrier's mass is the harmonic mean over directions.", "The distance to the next band is the least at one k-point, among the states within 0.1 eV of the edge.", "Values are capped at 50 mₑ. A heavier mass is only rough, and the interpolation's noise can make it far too light.", "Coordinates of k are in the reciprocal axes of the conventional cell.", "The remaining notes are on the crystal's structure and ground state.", "The gap in r²SCAN is typically 20 to 30% too narrow, by our tests."], "caution": "Some of these results are doubtful; see the notes after them.", "values": {"electron_mass_mₑ": 3.7, "electron_masses_by_direction_mₑ": {"at 6° from a": 1.7, "at 18° from [01−1]": 6.1, "at 13° from [011]": 19}, "electron_density_of_states_mass_mₑ": 5.1, "effective_density_of_conduction_states_at_300_K_per_cm3": 2.9e+20, "conduction_bottom_at": "zone-boundary point k = (0.5, 0.5, 0)", "distance_to_the_next_conduction_band_eV": 0.0, "hole_mass_mₑ": 11, "hole_masses_by_direction_mₑ": {"at 8° from a": 4.8, "at 10° from [01−1]": 20, "at 15° from [011]": "over 50"}, "hole_density_of_states_mass_mₑ": 11, "effective_density_of_valence_states_at_300_K_per_cm3": 8.7e+20, "valence_top_at": "near k = (0.46, −0.1, 0.58)", "distance_to_the_next_valence_band_eV": 0.0}, "structure": {"cell": {"a": 5.717, "b": 8.786, "c": 9.808, "alpha": 87.53, "beta": 83.55, "gamma": 81.73}, "sites": [["Cs", "2i", 0.0887, 0.2814, 0.2844], ["B", "2i", 0.1127, 0.1405, 0.7712], ["B", "2i", 0.1391, 0.3148, 0.8521], ["B", "2i", 0.177, 0.3044, 0.6691], ["B", "2i", 0.2571, 0.1292, 0.9183], ["B", "2i", 0.2838, 0.1142, 0.6148], ["B", "2i", 0.3508, 0.9951, 0.7698], ["B", "2i", 0.3819, 0.3851, 0.7531], ["B", "2i", 0.4062, 0.296, 0.9179], ["B", "2i", 0.4655, 0.2757, 0.5813], ["H", "2i", 0.0305, 0.6058, 0.0946], ["H", "2i", 0.0782, 0.9013, 0.2215], ["H", "2i", 0.1806, 0.0809, 1.0268], ["H", "2i", 0.0342, 0.3855, 0.6084], ["H", "2i", 0.199, 0.0683, 0.5213], ["H", "2i", 0.2959, 0.8679, 0.785], ["H", "2i", 0.3385, 0.7318, 0.3821], ["H", "2i", 0.4505, 0.3592, 0.0145], ["H", "2i", 0.4166, 0.5158, 0.7409], ["H", "2i", 0.4303, 0.688, 0.1827], ["H", "2i", 0.4604, 0.3369, 0.4699], ["H", "2i", 0.4401, 0.0028, 0.2321], ["H", "2i", 0.5081, 0.1192, 0.5806], ["H", "2i", 0.482, 0.1473, 0.9281]], "relaxed_in": "r²SCAN", "starting_structure": "a measured one from the Crystallography Open Database"}, "ground_state": {"method": "r²SCAN", "program": "dft", "energy_above_hull_meV_per_atom": 71, "magnetic_order": "none"}, "notes_on_the_results": {"notes": ["Holes, whose edge lies at a point near k = (0.46, −0.1, 0.58): 4.84 mₑ at 8° from a, 19.9 at 10° from [01−1] and 56 at 15° from [011], with a harmonic mean of 10.9. Their density-of-states mass, with all bands and valleys, is 10.7 mₑ. At the edge's own wavevector, the next band lies 0.05 eV lower. Among the states within 0.1 eV of the edge, that vertical distance falls to zero."], "on_the_method": {"known_error": "We have no test on bands as narrow as its electrons' and holes', whose masses depend strongly on the functional, and whose real carriers often hop as small polarons."}}, "run_times": {"this_property": ["r²SCAN single point with band energies, 6 runs (48 atoms, 24 k-points): from 10 s (bands at 2 k-points) to 36 s (bands at 260 k-points) on 16 vCPUs (AMD EPYC), summing to 2.3 min.", "BoltzTraP2, band interpolation and Boltzmann transport (48 atoms, 4 bands, 566 irreducible k-points): 7 s on 4 vCPUs (Intel Xeon).", "Together these used 38 vCPU-minutes."]}}